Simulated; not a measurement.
{"formula": "SrMg2RuGa", "space_group": "P4/mmm", "property": "optical response and colour of a metal", "method": {"name": "r²SCAN", "program": "dft", "known_error": "In our tests on 21 metals, its reflectance near 633 nm missed the measured one by 4 percentage points in the median, but by 19 to 28 in copper, TiN and AuAl₂, and in an earlier test by 38 in VN."}, "notes": ["The spectrum is that of independent particles, without local fields or spin–orbit coupling. The free electrons' damping isn't calculated, but taken as 0.1 eV. The transitions between bands are smeared by 0.1 eV, and their lifetimes, which would smooth peaks and dips, are left out.", "A reflectance is a flat surface's at normal incidence, and the colour is that of its mirror reflection in daylight. They and ε are means over polarisations. The film is free-standing and has that mean ε, and the sunlight is AM1.5G. The sphere is far smaller than the wavelength, and a value for a range is a mean over photon energy. The dip is the lowest clear local minimum from 390 to 750 nm, and its place is only rough.", "The lowest plasmon is taken as the first energy at which ε₁ rises through zero with an ε₂ under 2, or under 5 if that zero is sharp. The strongest peak of energy loss can lie far higher. Over 8 eV ε₁ often grazes zero, so the plasmon can be many eV wide, and another zero could have counted. Its energy hasn't been tested against measurement."], "structure": {"cell": {"a": 4.992, "c": 4.849}, "sites": [["Sr", "1a", 0, 0, 0], ["Mg", "2e", 0, 0.5, 0.5], ["Ru", "1d", 0.5, 0.5, 0.5], ["Ga", "1c", 0.5, 0.5, 0]], "relaxed_in": "r²SCAN", "starting_structure": "a calculated one from the Alexandria database"}, "values": {"unscreened_plasma_energy_of_free_electrons_eV": 4.02, "least_unscreened_plasma_energy_over_polarisations_eV": 3.74, "polarisation_of_plasmon_and_onset": "along c", "lowest_plasmon_eV": 11.52, "interband_onset_eV": 0.38, "reflectance_percent": {"450 nm": 33, "550 nm": 39, "633 nm": 38, "650 nm": 37}, "permittivity_at_633_nm": {"ε1": 6.6, "ε2": 12}, "dip_in_reflectance": {"wavelength_nm": 450, "reflectance_percent": 33}, "interband_ε2": {"0.5 eV": 8.3, "0.75 eV": 3.9, "1 eV": 4.5, "1.25 eV": 6.2, "1.5 eV": 5.5, "2 eV": 11, "3 eV": 8.8, "5 eV": 6.1}, "colour_CIELAB": {"L*": 69, "a*": -2, "b*": 6, "C*": 6}, "sunlight_absorbed_by_an_opaque_piece_percent": 59, "daylight_through_a_10_nm_film_percent": 39, "width_of_hyperbolic_range_eV": 0.0, "absorption_of_a_small_sphere_in_water_um2_per_um3": {"400 to 700 nm": 16, "700 to 1350 nm": 12}, "mean_interband_ε2_from_800_to_2500_nm": 5.3}, "ground_state": {"method": "r²SCAN", "program": "dft", "energy_above_hull_meV_per_atom": 80, "magnetic_order": "none"}, "notes_on_the_results": {"notes": ["The free electrons' plasma energy is 4.02 eV (3.7 across c and 4.5 along c). The plasmon is given for light polarised along c, where the crystal conducts best. That polarisation's ε₁ first rises through zero at 1.29 eV, but with an ε₂ of 6.3 that is too damped to count as a plasmon. The lowest zero that is sharp, or has little loss, is the plasmon at 11.52 eV.", "Up to 8 eV, the mean ε₂ of the transitions between bands has local peaks of 11 at 2.0 eV and 12 at 3.5 eV. For light polarised along c, the ε₂ of the transitions between bands first reaches 1 at 0.38 eV. A clear window, in which it stays under 1 just above the plasmon, is looked for only where the plasmon lies under 5 eV.", "At 633 nm, by axis, ε is 7.5 + 8.4i across c and 4.6 + 18i along c. Depending on the polarisation, it reflects 33% across c and 49% along c, a contrast of 15 points by the unrounded values.", "Between 0.5 and 5 eV, a small sphere of it in water absorbs with its most prominent peak at 0.99 eV, where its cross-section for each volume is 19 μm² per μm³ and ε is −3.4 + 4.5i for the polarisation that absorbs most. By 5 eV that cross-section has risen further, to 74. The sphere's plasmon needs ε₁ near −3.5 and a small ε₂.", "From 3.55 eV to 4.03 eV, ε₁ is negative for one polarisation and positive for another, and that is the widest of several such stretches. But to count as hyperbolic it has to be larger in size than ε₂ in both, and no such range is 0.05 eV wide. Within that stretch it comes nearest at 3.76 eV, where ε is 1.8 + 8.7i across c and −3.4 + 12i along c."]}, "run_times": {"this_property": ["r²SCAN single point with independent-particle optics (5 atoms, 490 k-points, 245-point k-mesh for the optics, 75 bands, k·p interpolation between the k-points): 51 s on 4 vCPUs (Intel Xeon)."]}}